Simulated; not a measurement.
{"step": "W(C2H5)Br4* + H* → WBr4* + C2H6*", "face": "W(110)", "about": "Part of a network of reactions for the thermal atomic layer deposition of W on itself. The slab was cut from the crystal at rev-vdW-DF2's lattice (a = 3.172 Å), and is 6.7 Å thick, with its lowest 50% of atoms held. In rev-vdW-DF2's tests of this slab with Cl, CO and an adatom, a finer k-mesh than the energies' moved an energy of adsorption by up to 0.04 eV (2.1%), a wider cell (where the site was the same) by 0.010 eV (0.5%), and more held layers by 0.02 eV (0.8%), where the percentages are of those energies' mean size.", "method": "Plane-wave PAW DFT in our DFT code. rev-vdW-DF2 made the structures and vibrations, from starts that learned potentials proposed, and r²SCAN+rVV10, optB88-vdW and RPBE are single points on those structures. optB88-vdW is close kin to rev-vdW-DF2, so their agreement shows little, and RPBE has no dispersion, so it binds large fragments too weakly. A star marks what is adsorbed. Each fragment is alone in its cell on a clean face, where a film that grows is crowded and rough. Energies are electronic, with no zero-point energy unless they say so. The slab is W64, with its lowest 32 atoms held, in a cell of 1.14 nm² by 25 Å, with a dipole correction. Its k-mesh is 3×3 for structures and 3×3 for energies, which are extrapolated from a Gaussian smearing of 0.2 eV. Each energy had a search for lower electronic states. rev-vdW-DF2's also tested for a magnet, and the other methods have spin only where it found one. Wavenumbers are with the slab held still, so by the reduced mass the stretch of a bond to one of its atoms is too low, by up to about half where that atom is much the lighter. Reactants and products are each at their lowest found, and apart, from runs that aren't among those timed here. Atoms count as bonded within 1.22 times the sum of their covalent radii plus 0.1 Å, and hollows of different stacking aren't told apart.", "search": "The learned potential PET-MAD began 36 scans and 80 guesses with the bonds half made, and refined the lowest, which it also tried at 24 other places. Another learned potential climbed from 32 copies of the lowest tops. DFT tried 3 of the lowest paths, and a lower one may exist. Moves between sites and conformers are taken to be faster than the step. One calculator jumped between all these structures, which is the likely cause of any warning on its trajectory's energy.", "known_errors": ["Against 15 barriers of small molecules on Ru, Rh, Ir and NiAl, derived from measurements (three are those of functionals that match molecular beams, one of them RPBE), the mean absolute error was 0.41 eV (46% of the mean size) in rev-vdW-DF2, 0.50 (55%) in r²SCAN+rVV10, 0.35 (39%) in optB88-vdW and 0.16 (18%) in RPBE. On average rev-vdW-DF2 put the 7 from the gas 0.56 eV (77%) too low, the 5 splittings on the surface 0.29 eV (31%) too low and the 3 recombinations 0.28 eV (22%) too high. In rev-vdW-DF2, 29 differences between them of over 0.2 eV (0.87 on average) were 58% off, and 86% had the right sign. So rev-vdW-DF2 missed our pass mark (0.2 eV and 25%, with differences under 50% off and 85% right in sign). RPBE met it. Trends between faces are barely tested. No measured case had a halogen, a precursor or a large ligand, or was on Mo or a silicide.", "In all 26 whole reactions that were checked against tabulated enthalpies (of metal halides, carbonyls and RuO₄), all four methods put the way from the gaseous precursor to the film too far uphill, by a mean 1.6 to 1.9 eV a molecule (47% to 57% of the mean size). Their spread doesn't show this error, and how it's shared among the steps is unknown.", "A random 162 steps were searched again on PET-MAD alone, about three times as hard and from another seed. In rev-vdW-DF2 its top was over 0.1 eV lower (about 14% of a typical barrier) in 24, and that much higher in 11. Only 10 of the lower ones were converged saddles that lead to the products, and those were at most 0.5 eV lower.", "As a test of the program alone, VASP made r²SCAN+rVV10 single points on the same structures for 1099 steps of smaller fragments without spin. Its barriers differed from our DFT code's by a mean 0.004 eV (0.6% of their mean size), and by at most 0.03."], "outcome": "On the lowest proposed path DFT couldn't converge this step's saddle, so the barrier is only an estimate, which may be too high or too low. The top is no stationary point: DFT relaxed it with its reacting coordinates held where PET-MAD's path was highest, and with springs on any other bond within the adsorbate that was about to part. ", "in_rev-vdW-DF2": {"apart": {"H*": "H to 3 W", "WBr4*": "W to 4 W; Br to 1 W (×2); Br to 3 W (×2)", "C2H6*": "no bond to the slab"}, "at_the_top": {"bonds_to_the_slab_Å": {"W1–W(s)": [2.66, 2.68, 2.71, 3.4], "Br2–W(s)": [2.79, 2.88, 2.92], "Br4–W(s)": [2.62], "Br5–W(s)": [2.67, 2.77, 2.8], "C6–W(s)": [2.62], "H13–W(s)": [1.88]}, "own_bonds_Å": {"W1–Br2": 2.66, "W1–Br3": 2.57, "W1–Br4": 2.77, "W1–Br5": 3.02, "W1–C6": 2.56, "W1–H8": 1.91, "C6–H8": 1.16, "C6–C9": 1.53, "C6–H13": 1.29}, "bader_charge_e": -1.39, "bader_charges_e": {"W1": 0.71, "Br2": -0.46, "Br3": -0.52, "Br4": -0.44, "Br5": -0.47, "C6": -0.24, "C9": 0.03}, "work_function_eV": {"clean": 5.02, "with_it": 4.88}, "d_band_centre_of_the_bonded_atoms_when_clean_eV": 0.0, "largest_move_of_a_slab_atom_Å": 0.13, "wavenumbers_cm-1": "505i 22 37 48 55 75 79 88 95 104 107 110 132 135 145 148 160 162 203 242 281 507 644 664 952 990 1026 1153 1197 1357 1418 1423 1534 1658 2323 2853 2939 3012 3043"}}, "notes": ["W(C2H5)Br4* has no energy, as it relaxed to W(C2H5)* + 4 Br*."], "run_times": ["a search for a fragment's poses with the learned potential PET-MAD (76 atoms): 988 s on 16 vCPUs (Intel Xeon).", "a search for a step's saddles with the learned potential PET-MAD (77 atoms): 3,460 s on 16 vCPUs (AMD EPYC).", "rev-vdW-DF2 search for a saddle and its ends in our DFT code, with the learned potential PET-MAD choosing the steps, 2 runs (77 atoms): 463 to 8,710 s each on 16 vCPUs (AMD EPYC, Intel Xeon).", "rev-vdW-DF2 relaxation of a slab in our DFT code (64 atoms): 78 s on 16 vCPUs (Intel Xeon).", "rev-vdW-DF2 single point on a slab in our DFT code, with a search for lower electronic states, 3 runs (64 to 77 atoms): 122 to 833 s each on 16 vCPUs (AMD EPYC, Intel Xeon).", "r²SCAN+rVV10 single point on a slab in our DFT code, with a search for lower electronic states, 2 runs (64 to 77 atoms): 151 to 227 s each on 16 vCPUs (AMD EPYC).", "optB88-vdW single point on a slab in our DFT code, with a search for lower electronic states, 2 runs (64 to 77 atoms): 45 to 84 s each on 16 vCPUs (AMD EPYC, Intel Xeon).", "RPBE single point on a slab in our DFT code, with a search for lower electronic states, 2 runs (64 to 77 atoms): 29 to 49 s each on 16 vCPUs (AMD EPYC, Intel Xeon).", "searches for saddles and their ends with a learned potential, and not DFT (77 atoms): 45 s on one shared H100.", "rev-vdW-DF2 force constants of an adsorbate by finite differences in our DFT code, 3 runs (77 atoms): 881 to 1,422 s each on 16 vCPUs (AMD EPYC, Intel Xeon)."]}